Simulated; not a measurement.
{"formula": "Ba2Zr7O16", "space_group": "R-3", "property": "point defect", "of": {"defect": "interstitial H"}, "method": {"name": "DD-RSH-CAM supercell at one k-point, with the atoms held where r²SCAN left them after a search in PBEsol, and corrected for its size", "program": "VASP 6.6.1, with our DFT code for the band gap and the permittivities, and pydefect 0.10.1 for the correction", "known_error": "Hydrogen's levels were 0.13 eV from measured ones on average in eight semiconductors, though in wide gaps it came out deep where a shallow state is also seen."}, "notes": ["Charges from +1 to −1 were calculated, in a supercell of 75 atoms whose images lie 9.8 Å apart. There, at one mean-value k-point, away from Γ, VASP relaxed eleven defect structures with PBEsol, and then, with r²SCAN, the best at each charge that the defect held. A relaxation stops, often at its first step in the second functional, once it is predicted to gain under 4 meV more in the first or 8 meV in the second, and that gain is counted. One that runs out of steps may have up to 50 meV left. The size correction (after Kumagai and Oba) uses a static permittivity of 21 to 24 by axis.", "VASP then ran DD-RSH-CAM on four of the defect's structures and on the perfect cell, with the atoms held. Those are the states that were stable in r²SCAN or might become so, and the hybrid hasn't tested any other charge. The valence-band top is the perfect cell's highest level, moved by r²SCAN's step from its k-point to the true top, and the gap of 6.5 eV is DD-RSH-CAM's by our DFT code. DD-RSH-CAM's share of exact exchange falls from 100% at short range to 22% at long range, which is the inverse of the crystal's electronic permittivity, and is half way between at 0.3 Å. Where a band edge is made of d levels whose shell isn't full, DD-RSH-CAM's gap can be far too wide: by 1 to 3 eV in the monoxides from MnO to NiO (Liu et al., 2020, J. Phys.: Condens. Matter 32, 015502). In our tests it is 0.7 eV too wide in TiO₂, whose shell is empty, and in LiCoO₂, whose cobalt has no moment, it is 6.5 eV where HSE06 gives 4.2.", "Only its likeliest places were calculated, so a lower one may have been missed. Only the nearest neighbours are listed, so longer bonds may be left out.", "The remaining notes are on the crystal's structure and ground state.", "The gap in r²SCAN is typically 20 to 30% too narrow, by our tests."], "values": {"host_band_gap_eV": 6.49, "stable_charges": [1, -1], "transition_levels": [{"charges": "+1/-1", "above_valence_band_eV": 4.82, "below_conduction_band_eV": 1.67}]}, "structure": {"cell": {"a": 6.479, "c": 27.197}, "sites": [["Ba", "6c", 0, 0, 0.3337], ["Zr", "3a", 0, 0, 0], ["Zr", "18f", 0.0021, 0.3689, 0.8837], ["O", "6c", 0, 0, 0.2342], ["O", "6c", 0, 0, 0.4315], ["O", "18f", 0.0054, 0.2693, 0.9551], ["O", "18f", 0.0132, 0.2889, 0.1374]], "relaxed_in": "r²SCAN", "starting_structure": "a calculated one from the Materials Project"}, "ground_state": {"method": "r²SCAN", "program": "our DFT code", "energy_above_hull_meV_per_atom": 34, "magnetic_order": "none"}, "notes_on_the_results": {"notes": ["As the Fermi level rises through the gap, the defect's charge goes from +1 to −1. (+1/−1) lies 4.82 eV above the valence-band top and 1.67 eV below the conduction-band bottom. It takes more than one electron at once (negative U), and there the charge 0 lies 0.97 eV higher.", "Counting from the valence-band top, the study from r²SCAN's energies, in HSE06's gap of 5.4 eV, has (+1/−1) at 3.90 eV. That puts (+1/−1) 1.53 eV below HSE06's conduction-band bottom.", "At a charge of +1, it has 1 O at 1.01 Å. At a charge of −1, it has 8 O at 2.16 to 2.61 Å and 6 Zr at 2.20 to 2.63 Å."]}, "run_times": {"this_property": ["Our DFT code, r²SCAN DFPT permittivity and Born charges with their ground state (25 atoms, 32 k-points, further k-points of its own for the field's response): 90 s on 4 vCPUs (Intel Xeon Platinum 8488C).", "Our DFT code, RPA@r²SCAN dielectric matrix at one q-point with its ground state (25 atoms, 4 k-points, 1,375 empty bands, 150 eV screening cutoff): 33 s on 16 vCPUs (AMD EPYC).", "Our DFT code, DD-RSH-CAM single point (25 atoms, 25 k-points): 40 s on 16 vCPUs (AMD EPYC).", "Our DFT code, DD-RSH-CAM's screened stand-in single point with band energies (25 atoms, 25 k-points, bands at 4 k-points): 2.0 min on 16 vCPUs (AMD EPYC).", "Our DFT code, r²SCAN single point (25 atoms, 32 k-points): 13 s on 4 vCPUs (Intel Xeon Platinum 8259CL).", "Our DFT code, HSE06 single point with band energies (25 atoms, 25 k-points, bands at 4 k-points): 82 s on 16 vCPUs (AMD EPYC).", "Our DFT code, r²SCAN single point with band energies (25 atoms, 81 k-points, bands at 4 k-points): 16 s on 4 vCPUs (AMD EPYC).", "Our DFT code, r²SCAN DFPT Γ-point phonons, permittivity and Born charges with their ground state (25 atoms, 32 k-points, further k-points of its own for the field's response): 55 s on 16 vCPUs (Intel Xeon).", "pydefect, finite-size charge corrections, 17 runs: 2 to 4 s each on 4 vCPUs, summing to 48 s.", "Its runs, timed or not, include those on the perfect crystal, and the semilocal search for the defect's structures."]}}